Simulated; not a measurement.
{"formula": "La5InSi2", "space_group": "I4/mcm", "property": "a calculation that gave no result", "of": {"calculation": "the spins' linear response", "settings": {"transition": "Curie", "functional": "r2SCAN"}}, "method": {"name": "the spins' linear response, for the crystal as relaxed in r²SCAN", "program": "dft"}, "caution": "The crystal's structure or ground state is in some doubt; see the notes after the results.", "structure": {"cell": {"a": 8.13, "c": 14.809}, "sites": [["La", "4c", 0, 0, 0], ["La", "16l", 0.1775, 0.6775, 0.1396], ["In", "4a", 0, 0, 0.25], ["Si", "8h", 0.3875, 0.8875, 0]], "relaxed_in": "r²SCAN", "starting_structure": "a calculated one from the Alexandria database"}, "ground_state": {"method": "r²SCAN", "program": "dft", "energy_above_hull_meV_per_atom": 0, "magnetic_order": "ferromagnetic", "kind_of_order_is_decided_in_this_method": false}, "notes_on_the_results": {"notes": ["The calculation in r²SCAN gave no ordering temperature. The response couldn't be completed, as happens where a moment dies on the finer mesh or the state is unstable, so there are no values.", "The remaining notes are on the crystal's structure and ground state.", "DFT often gives a metal weak moments that the real one lacks, so this one's may not be real."]}, "run_times": {"this_calculation": ["r²SCAN single point (16 atoms, 32 k-points, spin-polarised, light settings): 34 s on 4 vCPUs (AMD EPYC).", "r²SCAN single point with exchange couplings, stopped by an error (16 atoms, 6×6×6 k-mesh, spin-polarised): 8.6 min on 16 vCPUs (AMD EPYC).", "Together these used 2.3 vCPU-hours."]}}